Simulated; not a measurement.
{"material": "amorphous SiO₂/largely crystalline HfO₂ with an oxide layer of Sr, at 3.6×10¹⁴ cations/cm²", "family": "thinner and thicker dipole layers between amorphous silica and largely crystalline hafnia", "design": {"dopant": "Sr", "codopant": null, "share": 50, "cations": 4}, "added_cations_1e14_per_cm2": {"Sr": 3.63}, "method": "Learned potentials made this structure. NEP89 quenched the two films, and PET-MAD relaxed them, and then, with every mass set to 25 u, melted the middle of the stack at 5000 K, held it at 3200 K for 4.5 ps, cooled it to 1400 K in 9 ps and then to 100 K, and relaxed it. r²SCAN at 500 eV (PAW, Γ point, dipole correction) then relaxed it for up to 12 steps, towards 0.12 eV/Å. Atoms tagged 0 stayed where the potentials put them, and those tagged 2 moved as one body. The undoped stacks' and crystalline oxides' values were calculated beforehand in the DFT code, with the same PAW files. A threshold shift is the vacuum step of a blank, which is the same stack with a layer of HfO₂, less this stack's. The blank's layer has as many cations as this one. What HSE06 adds to the blank is taken from a blank with eight. No cell was tested for whether bonds still join the silica to the hafnia.", "check_against_measurements": "At this dose the method failed its check. With La, Al and Y, mean shifts from the blank were 0.165 V off, where predicting no shift gives 0.166, though the three came out in the measured order. From the stack with no layer, which wasn't the check's zero, they were 0.05 V off. The measured values were interpolated or scaled from other doses, and the other elements and quantities are unchecked at this one. Measured with Sr alone, in other stacks: the most negative of five caps of unknown dose (Kirsch et al., Applied Physics Letters, 2008), whose shifts were 0.25 to 0.6 V in size (Sivasubramani et al., VLSI Symposium 2007).", "limits": "There is no silicon channel, gate metal or fixed charge, and the layer was put at the interface by hand. The potentials have no explicit long-range electrostatics. PET-MAD's energies favour large dipoles more than r²SCAN's do, so it probably exaggerates differences between layers. The slab's free faces can set its gap. The melt's height is fixed by an assumed volume for each oxide, which the added thickness mostly repeats.", "note": "This is one small glass. Its step scatters from glass to glass by 0.6 to 1.2 V, depending on the layer, so only the mean of many is a prediction. A state's shares are as the DFT code divides it among the atoms, and another division would give other shares.", "zero_of_the_shifts": "The blank only adds HfO₂ to HfO₂, which should shift nothing, yet its vacuum step lies 0.21 ± 0.05 V from that of the stack with no layer, for an unknown cause. So the zero of these shifts is unsure by about that much, and those from the blank were mostly more negative than the measured ones.", "threshold_shift_of_all_cells_V": {"mean": -0.639, "standard_error": 0.076, "cells": 128, "mean_from_the_stack_with_no_layer": -0.425}, "r2SCAN": {"vacuum_step_hafnia_less_silica_eV": -0.201, "slab_gap_eV": 4.109, "highest_filled_state_shares": {"O": 0.94, "Si": 0.0, "Hf": 0.06, "Sr": 0.01}, "lowest_empty_state_shares": {"O": 0.7, "Si": 0.24, "Hf": 0.02, "Sr": 0.04}, "threshold_shift_V": -1.466, "largest_force_left_eV_per_angstrom": 0.104, "dopants": {"Sr": {"effective_coordination_number": 4.66, "oxygen_bond_angstrom": 2.508, "share_of_its_oxygens_on_Si": 0.38, "share_of_its_oxygens_on_Hf": 0.75}}, "Si_O_Si_bridges": 45, "oxygens_on_one_Si": 6, "O_O_bonds": 0}, "structure_from_the_learned_potentials": {"cell_angstrom": [10.5, 10.5, 28.0], "elements": "O O O Si O O Si O O Si Si Si O O Si Si O Si O Si O Si Si Si O O Si O Si O O O Si Si O O Si O O Si O O Si O O O O O O O O O O Si O Si Si O O Si O O O O O O O O Si O O O O O O O Hf Hf Hf Hf Hf Hf O Hf O Hf O O O O Hf O Hf O O O Hf O O Hf O O O O O O Hf Hf O O O O Hf Hf O O O O O O O O O O Hf O O O O O Hf Hf Hf Hf O Hf O Hf O O O O O Hf O Sr Sr Sr O O O Sr", "tags": "10010000100000111011110111110010001010000100001011110011000110000111010121122221211111121222112222112211111121212121211121222121221122221212122111111111", "positions_angstrom": [[1.386, 10.198, 12.81], [1.394, 6.51, 7.564], [8.62, 4.161, 5.306], [0.466, 6.443, 11.105], [8.257, 10.079, 8.846], [5.277, 7.773, 5.778], [3.845, 8.242, 6.346], [9.301, 0.424, 6.745], [5.304, 8.114, 10.412], [4.896, 7.31, 9.057], [1.675, 0.043, 8.932], [8.517, 4.153, 8.434], [9.757, 8.275, 7.478], [2.667, 0.768, 7.895], [8.424, 10.082, 10.488], [7.083, 2.385, 11.169], [5.768, 2.187, 12.135], [6.628, 7.547, 6.632], [4.182, 5.986, 9.796], [1.777, 1.0, 11.891], [4.1, 2.033, 10.048], [6.42, 7.886, 11.611], [4.367, 3.67, 6.349], [3.446, 6.718, 14.028], [9.908, 9.822, 11.146], [9.711, 5.625, 11.746], [8.199, 5.208, 11.306], [0.766, 7.686, 12.125], [2.022, 5.938, 6.181], [6.277, 7.185, 8.199], [7.639, 8.833, 11.096], [3.202, 4.806, 6.215], [3.911, 0.792, 6.884], [8.727, 9.536, 7.396], [6.522, 2.694, 9.674], [3.847, 7.892, 7.95], [0.164, 9.207, 12.455], [3.892, 2.138, 5.926], [4.679, 3.568, 7.938], [0.535, 7.675, 8.284], [0.061, 2.708, 6.475], [7.842, 3.678, 11.854], [7.195, 4.681, 5.977], [7.486, 8.92, 6.564], [1.434, 8.998, 8.528], [0.747, 5.16, 5.464], [2.686, 8.146, 14.109], [3.81, 9.864, 6.104], [0.026, 7.064, 9.691], [7.935, 1.018, 11.115], [5.966, 8.346, 13.057], [6.494, 0.321, 15.164], [7.202, 4.192, 7.515], [10.064, 4.243, 6.126], [7.093, 6.338, 11.68], [3.459, 5.526, 11.198], [5.148, 2.332, 8.867], [7.341, 6.294, 5.916], [0.371, 0.977, 8.731], [4.241, 2.458, 11.595], [2.089, 0.266, 10.46], [2.702, 7.331, 5.592], [9.688, 4.899, 7.577], [8.979, 2.593, 8.551], [5.714, 4.137, 5.499], [1.84, 5.601, 11.001], [3.844, 4.013, 11.664], [8.244, 5.024, 9.722], [9.943, 1.676, 7.599], [3.913, 6.399, 12.491], [5.21, 1.019, 7.88], [0.884, 2.234, 12.236], [9.916, 0.834, 22.694], [8.236, 9.55, 16.991], [1.207, 4.515, 16.867], [1.167, 3.228, 20.678], [2.919, 4.645, 21.159], [1.167, 1.982, 22.265], [8.173, 7.227, 22.269], [9.763, 5.794, 16.961], [6.419, 4.646, 21.158], [8.28, 3.261, 18.493], [9.927, 8.821, 13.85], [8.134, 8.117, 18.523], [0.999, 7.303, 16.567], [3.096, 0.382, 17.273], [10.129, 2.022, 18.472], [8.178, 8.476, 20.686], [8.189, 6.961, 16.849], [1.168, 5.755, 20.878], [9.92, 9.891, 21.172], [1.17, 8.477, 20.685], [9.793, 0.464, 17.259], [9.889, 4.53, 19.009], [9.923, 8.523, 22.648], [2.918, 8.525, 22.642], [8.168, 1.98, 22.264], [2.916, 3.278, 22.634], [1.15, 10.0, 17.153], [4.739, 8.211, 18.622], [9.917, 3.276, 22.639], [4.668, 0.507, 20.875], [2.575, 2.044, 18.255], [6.442, 9.665, 19.009], [4.665, 9.424, 16.94], [3.096, 7.099, 18.107], [1.12, 8.411, 18.477], [1.152, 3.401, 18.585], [4.67, 5.759, 20.87], [7.8, 1.61, 17.445], [6.416, 3.276, 22.629], [8.59, 4.137, 16.747], [2.916, 9.893, 21.168], [6.398, 0.166, 17.123], [2.923, 6.082, 22.687], [10.003, 7.127, 18.625], [8.17, 0.503, 20.879], [4.229, 4.216, 16.797], [2.969, 0.974, 15.457], [2.896, 4.48, 19.073], [2.918, 0.837, 22.69], [4.377, 6.519, 15.317], [1.166, 0.505, 20.881], [4.666, 3.233, 20.675], [6.418, 9.894, 21.167], [6.405, 3.967, 18.944], [6.42, 6.083, 22.686], [2.926, 9.564, 19.047], [8.174, 3.228, 20.677], [8.171, 5.756, 20.875], [0.752, 7.324, 14.615], [4.524, 3.266, 18.481], [4.667, 1.983, 22.259], [4.671, 7.229, 22.265], [9.919, 6.081, 22.691], [9.92, 4.643, 21.163], [9.84, 6.037, 14.908], [1.17, 7.228, 22.27], [6.341, 7.134, 18.685], [6.421, 8.525, 22.639], [9.976, 1.426, 15.563], [4.669, 8.481, 20.683], [6.416, 0.836, 22.688], [2.97, 5.687, 16.666], [2.166, 5.714, 14.49], [7.687, 8.219, 14.853], [4.344, 10.061, 14.048], [1.385, 2.613, 14.652], [3.33, 1.423, 12.448], [9.934, 9.633, 19.034], [4.966, 1.458, 17.735], [7.901, 2.435, 15.047]]}, "structure_after_r2SCAN": {"cell_angstrom": [10.5, 10.5, 28.0], "elements": "O O O Si O O Si O O Si Si Si O O Si Si O Si O Si O Si Si Si O O Si O Si O O O Si Si O O Si O O Si O O Si O O O O O O O O O O Si O Si Si O O Si O O O O O O O O Si O O O O O O O Hf Hf Hf Hf Hf Hf O Hf O Hf O O O O Hf O Hf O O O Hf O O Hf O O O O O O Hf Hf O O O O Hf Hf O O O O O O O O O O Hf O O O O O Hf Hf Hf Hf O Hf O Hf O O O O O Hf O Sr Sr Sr O O O Sr", "tags": "10010000100000111011110111110010001010000100001011110011000110000111010121122221211111121222112222112211111121212121211121222121221122221212122111111111", "positions_angstrom": [[1.347, 10.242, 12.766], [1.394, 6.51, 7.564], [8.62, 4.161, 5.306], [0.442, 6.454, 11.076], [8.257, 10.079, 8.846], [5.277, 7.773, 5.778], [3.845, 8.242, 6.346], [9.301, 0.424, 6.745], [5.294, 8.166, 10.367], [4.896, 7.31, 9.057], [1.675, 0.043, 8.932], [8.517, 4.153, 8.434], [9.757, 8.275, 7.478], [2.667, 0.768, 7.895], [8.405, 10.11, 10.482], [7.064, 2.413, 11.154], [5.75, 2.231, 12.116], [6.628, 7.547, 6.632], [4.188, 6.005, 9.81], [1.759, 1.029, 11.839], [4.102, 2.03, 10.037], [6.378, 7.924, 11.584], [4.367, 3.67, 6.349], [3.247, 6.687, 14.02], [9.903, 9.856, 11.075], [9.698, 5.628, 11.726], [8.179, 5.24, 11.292], [0.713, 7.725, 12.056], [2.022, 5.938, 6.181], [6.277, 7.185, 8.199], [7.608, 8.892, 11.138], [3.202, 4.806, 6.215], [3.911, 0.792, 6.884], [8.727, 9.536, 7.396], [6.523, 2.711, 9.654], [3.847, 7.892, 7.95], [0.133, 9.25, 12.398], [3.892, 2.138, 5.926], [4.679, 3.568, 7.938], [0.535, 7.675, 8.284], [0.061, 2.708, 6.475], [7.812, 3.713, 11.842], [7.195, 4.681, 5.977], [7.486, 8.92, 6.564], [1.434, 8.998, 8.528], [0.747, 5.16, 5.464], [2.498, 8.12, 14.054], [3.81, 9.864, 6.104], [-0.015, 7.046, 9.657], [7.916, 1.048, 11.104], [5.832, 8.347, 12.997], [6.227, 0.372, 14.95], [7.202, 4.192, 7.515], [10.064, 4.243, 6.126], [7.076, 6.382, 11.64], [3.424, 5.541, 11.195], [5.148, 2.332, 8.867], [7.341, 6.294, 5.916], [0.371, 0.977, 8.731], [4.218, 2.476, 11.581], [2.118, 0.24, 10.446], [2.702, 7.331, 5.592], [9.688, 4.899, 7.577], [8.979, 2.593, 8.551], [5.714, 4.137, 5.499], [1.81, 5.613, 10.959], [3.822, 4.026, 11.621], [8.224, 5.032, 9.71], [9.943, 1.676, 7.599], [3.828, 6.394, 12.508], [5.21, 1.019, 7.88], [0.847, 2.267, 12.068], [9.585, 0.878, 22.458], [7.935, 9.567, 16.763], [0.861, 4.48, 16.651], [0.836, 3.271, 20.442], [2.589, 4.688, 20.924], [0.836, 2.026, 22.03], [7.842, 7.27, 22.033], [9.443, 5.802, 16.807], [6.088, 4.69, 20.923], [7.948, 3.276, 18.266], [9.838, 8.875, 13.752], [7.811, 8.148, 18.318], [0.75, 7.244, 16.451], [2.781, 0.407, 17.063], [9.798, 2.035, 18.249], [7.847, 8.52, 20.451], [7.877, 6.964, 16.668], [0.838, 5.799, 20.643], [9.589, 9.935, 20.936], [0.84, 8.52, 20.45], [9.478, 0.482, 17.027], [9.561, 4.556, 18.766], [9.592, 8.567, 22.413], [2.587, 8.569, 22.406], [7.837, 2.024, 22.028], [2.586, 3.321, 22.398], [0.826, 10.002, 16.923], [4.422, 8.253, 18.394], [9.586, 3.32, 22.404], [4.337, 0.55, 20.639], [2.259, 2.047, 18.085], [6.128, 9.704, 18.773], [4.346, 9.46, 16.688], [2.772, 7.132, 18.015], [0.808, 8.439, 18.282], [0.814, 3.379, 18.373], [4.339, 5.803, 20.635], [7.486, 1.628, 17.222], [6.085, 3.32, 22.394], [8.252, 4.161, 16.527], [2.586, 9.937, 20.932], [6.092, 0.186, 16.898], [2.592, 6.126, 22.452], [9.678, 7.16, 18.441], [7.84, 0.547, 20.644], [3.876, 4.124, 16.56], [2.647, 1.019, 15.263], [2.567, 4.542, 18.781], [2.587, 0.88, 22.454], [4.099, 6.501, 15.356], [0.835, 0.548, 20.645], [4.335, 3.277, 20.44], [6.087, 9.938, 20.932], [6.076, 3.976, 18.703], [6.089, 6.127, 22.451], [2.604, 9.614, 18.818], [7.843, 3.271, 20.442], [7.84, 5.8, 20.64], [0.555, 7.296, 14.509], [4.209, 3.246, 18.263], [4.336, 2.026, 22.024], [4.34, 7.273, 22.03], [9.588, 6.125, 22.456], [9.589, 4.686, 20.928], [9.557, 6.102, 14.737], [0.839, 7.272, 22.034], [6.016, 7.171, 18.481], [6.09, 8.569, 22.404], [9.678, 1.471, 15.35], [4.338, 8.525, 20.448], [6.085, 0.88, 22.452], [2.644, 5.632, 16.648], [1.937, 5.682, 14.356], [7.575, 8.24, 14.685], [4.107, 10.015, 13.976], [1.126, 2.733, 14.521], [3.296, 1.45, 12.41], [9.605, 9.672, 18.806], [4.654, 1.457, 17.519], [7.589, 2.471, 14.825]]}, "run_times": ["melt and quench of 2 cells with the learned potential PET-MAD, 64 runs (152 atoms): 2,214 to 6,472 s each on 4 vCPUs (AMD EPYC, Intel Xeon).", "r²SCAN relaxation, 128 runs (152 atoms): 79 to 532 s each on 16 vCPUs (AMD EPYC, Intel Xeon).", "HSE06 single point, 4 runs (152 atoms): 392 to 471 s each on 16 vCPUs (AMD EPYC)."]}